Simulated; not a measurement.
{"formula": "Cs2SnF6", "space_group": "P-3m1", "property": "spin–orbit splittings at the band edges", "method": {"name": "r²SCAN with spin–orbit coupling", "program": "dft", "known_error": "In our tests on 11 semiconductors with no atom heavier than tellurium, r²SCAN's split-off energies were typically 5% under the measured ones (in Carrier and Wei, arXiv:cond-mat/0403409), while its gaps are usually too narrow, and its spin splittings have had only one test against measurement (Sakano et al., arXiv:1205.3005)."}, "notes": ["The bands, and so the gap, were made self-consistent with spin–orbit coupling, with no atom moved.", "The crystal has an inversion, which with time reversal keeps every level twofold, so no band's spins are split.", "The remaining notes are on the crystal's structure and ground state.", "The gap of a halide in r²SCAN is typically 25 to 35% too narrow, by our tests."], "caution": "The crystal's structure or ground state is in some doubt; see the notes after the results.", "values": {"r²SCAN_gap_without_the_coupling_eV": 6.65, "r²SCAN_gap_with_the_coupling_eV": 6.63, "valence_top_at": "Γ", "conduction_bottom_at": "Γ", "valence_spin_splitting_meV": 0, "valence_spin_splitting_coefficient_α_eV_Å": 0, "conduction_spin_splitting_meV": 0, "conduction_spin_splitting_coefficient_α_eV_Å": 0}, "structure": {"cell": {"a": 6.328, "c": 4.998}, "sites": [["Cs", "2d", "1/3", "2/3", 0.3019], ["Sn", "1a", 0, 0, 0], ["F", "6i", 0.1504, 0.8496, 0.7809]], "relaxed_in": "r²SCAN", "starting_structure": "a calculated one from the Materials Project"}, "ground_state": {"method": "r²SCAN", "program": "dft", "energy_above_hull_meV_per_atom": 0, "magnetic_order": "none"}, "notes_on_the_results": {"notes": ["Without the coupling, neither edge is a threefold level that lies clear of the other bands, so no split-off energy is given.", "The remaining notes are on the crystal's structure and ground state.", "Learned potentials relaxed some other structures of this formula and put them higher, and DFT didn't calculate them, so one may still be lower."]}, "run_times": {"this_property": ["r²SCAN+SOC single point with band energies (9 atoms, 80 k-points, with a search for the band edges over many further k-points): 5 s on 16 vCPUs (AMD EPYC)."]}}